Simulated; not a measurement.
{"formula": "Sr2RhN", "space_group": "P4/mmm", "property": "surface energy and work function", "of": {"face": "(0 0 1)", "terminations": ["Rh, with Sr2N at 1.89 Å beneath it as cut", "Sr2N, with Rh at 1.89 Å beneath it as cut"]}, "method": {"name": "r²SCAN+rVV10 on a slab", "program": "dft", "known_error": "In our r²SCAN tests, work functions were 0.2 eV too low on average and up to 0.7 (37 faces of 16 crystals), and five elements' mean surface energies within 21% of measurement; compounds' are untested."}, "notes": ["The surface stress is rough: in our test on one face of a metal, it went from 0.8 to 1.9 N/m with the mesh and the thickness.", "The cut breaks 14.1 Sr–Rh (3.26 Å) and 3.5 Rh–N (1.89 Å) bonds per nm², for the two new faces together.", "The slab's two sides differ, so its energy and stress are their means, and any pair of numbers is in the order of the terminations.", "The slab is bare and stoichiometric. A learned potential (PET-OMat) chose its cut and starting positions, from which r²SCAN+rVV10 relaxed it, with its middle held. A reconstruction may have been missed, and no other thickness was tried."], "caution": "Some of these results are doubtful; see the notes after them.", "values": {"mean_surface_energy_J_per_m2": 1.24, "work_function_eV": [3.19, 2.67], "mean_tensile_surface_stress_averaged_over_directions_N_per_m": 0.4, "outer_atoms_move_out_from_slab_middle_A": [{"Rh": -0.12}, {"Sr": 0.1, "N": 0.0}]}, "structure": {"cell": {"a": 5.32, "c": 3.786}, "sites": [["Sr", "2e", 0, 0.5, 0.5], ["Rh", "1a", 0, 0, 0], ["N", "1b", 0, 0, 0.5]], "relaxed_in": "r²SCAN+rVV10", "starting_structure": "a calculated one from the Alexandria database", "slab": {"atoms": 16, "thickness_A": 15.1, "surface_cell": {"a": 5.32, "b": 5.32, "gamma": 90.0}}}, "ground_state": {"method": "r²SCAN+rVV10", "program": "dft", "energy_above_hull_meV_per_atom": 37, "magnetic_order": "none"}, "notes_on_the_results": {"notes": ["Another cut of this face gives 1.22 J/m².", "Another cut of this face, which the learned potential puts about as low or lower, wasn't calculated to the end or failed a check."]}, "run_times": {"this_property": ["The learned potential PET-OMat, first guess at the structure, which DFT may not use (4 atoms): 7 s on 4 vCPUs (AMD EPYC).", "The learned potential PET-OMat, screening and relaxations of candidate slabs, 3 runs (at most 112 atoms): from 31 s (1 face) to 4.0 min (12 faces) on 16 vCPUs, summing to 5.3 min.", "r²SCAN+rVV10 relaxation in a fixed cell, 5 runs (cell with vacuum): from 22 s (16 atoms, 49 k-points, 5 steps) to 2.0 min (32 atoms, 28 k-points, 6 steps) on 16 vCPUs (Intel Xeon), summing to 4.8 min.", "r²SCAN+rVV10 single point, 8 runs: from 19 s (8 atoms, 1,188 k-points) to 2.1 min (32 atoms, 66 k-points, cell with vacuum) on 16 vCPUs (Intel Xeon), summing to 6.2 min.", "r²SCAN+rVV10 single point (4 atoms, 2,178 k-points): 26 s on 4 vCPUs (Intel Xeon).", "Together these used 4.4 vCPU-hours.", "These runs were for 5 cuts of its faces together."]}}